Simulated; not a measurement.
{"formula": "KEuFeH6", "space_group": "F-43m", "property": "band gap", "method": {"name": "HSE06, without phonons or spin–orbit coupling", "program": "our DFT code", "known_error": "In our tests on three rock-salt chalcogenides of divalent europium, HSE06's gap was 1 to 1.5 eV narrower than the measured one, and we have no test on its other compounds."}, "notes": ["The least direct gap is taken within one spin.", "With divalent europium this gap depends on the code: VASP's is usually about 0.3 eV narrower than our DFT code's.", "HSE06 can open a false gap in a magnetic chalcogenide, pnictide or intermetallic compound of V, Cr, Fe, Co or Ni that is really a metal, or make a real gap far too wide: in one of our tests three times the measured one.", "HSE06 with spin–orbit coupling isn't set up here for magnets.", "The remaining notes are on the crystal's structure and ground state.", "r²SCAN can make the volume of a compound of divalent Eu 5% too small.", "r²SCAN puts europium's filled 4f states too high, so the real gap may be much wider than r²SCAN's.", "r²SCAN can choose the wrong magnetic order, or give one to a crystal that really has none.", "r²SCAN puts the magnetic metals Cr, Fe and Co too low in energy beside many of their compounds, so this crystal's energy above the hull may be too high."], "caution": "The crystal's structure or ground state is in some doubt; see the notes after the results.", "values": {"band_gap_eV": 2.07, "gap_type": "between opposite spins", "valence_top_at": "W", "conduction_bottom_at": "X", "least_direct_gap_eV": 2.26, "least_direct_gap_at": "X", "band_gap_with_spin_orbit_eV": null}, "structure": {"cell": {"a": 7.462}, "sites": [["K", "4a", 0, 0, 0], ["Eu", "4b", 0.5, 0.5, 0.5], ["Fe", "4c", 0.25, 0.25, 0.25], ["H", "24g", 0.0361, 0.25, 0.25]], "relaxed_in": "r²SCAN", "starting_structure": "a calculated one, made by putting other elements into a structure from the Materials Project or the Crystallography Open Database and relaxing it with the learned potential PET-OMat"}, "ground_state": {"method": "r²SCAN", "program": "our DFT code", "energy_above_hull_meV_per_atom": 23, "band_gap_eV": 0.26, "magnetic_order": "ferrimagnetic"}, "notes_on_the_results": {"notes": ["The valence top is in the majority spin, and the conduction bottom in the other.", "The remaining notes are on the crystal's structure and ground state.", "A distortion to a lower symmetry shifts atoms by up to 0.05 Å, which is averaged out in the structure that is given."]}, "run_times": {"this_property": ["Our DFT code, HSE06 single point with band energies (9 atoms, 4×4×4 k-mesh, bands at 1 k-point, spin-polarised): 23 s on 16 vCPUs (Intel Xeon)."]}}